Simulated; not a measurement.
{"formula": "Sr2ZnSbP", "space_group": "P2_1/m", "property": "point defect", "of": {"defect": "C on P's site"}, "method": {"name": "HSE06 supercell at one k-point, with the atoms held where r²SCAN+rVV10 left them after a search in PBEsol, and corrected for its size", "program": "VASP 6.6.1, with our DFT code for the band gap and the permittivities, and pydefect 0.10.1 for the correction"}, "notes": ["Charges from +3 to −1 were calculated, in a supercell of 50 atoms whose images lie 11.1 Å apart. There, at one mean-value k-point, away from Γ, VASP relaxed 18 defect structures with PBEsol, and then, with r²SCAN+rVV10, the best at each charge that the defect held. A relaxation stops, often at its first step in the second functional, once it is predicted to gain under 4 meV more in the first or 8 meV in the second, and that gain is counted. One that runs out of steps may have up to 50 meV left. The size correction (after Kumagai and Oba) uses a static permittivity of 12.8 to 18.1 by axis.", "Only the nearest neighbours are listed, so longer bonds may be left out.", "The remaining notes are on the crystal's structure and ground state.", "Without spin–orbit coupling, a narrow gap in r²SCAN+rVV10 of a compound of Sb, Te, Hg or Tl can be too wide as well as too narrow."], "values": {"host_band_gap_eV": 0.99, "stable_charges": [0, -1], "transition_levels": [{"charges": "0/-1", "above_valence_band_eV": 0.38, "below_conduction_band_eV": 0.61}]}, "structure": {"cell": {"a": 7.528, "b": 4.423, "c": 9.309, "beta": 106.76}, "sites": [["Sr", "2e", 0.1894, 0.25, 0.3951], ["Sr", "2e", 0.2263, 0.25, 0.9698], ["Zn", "2e", 0.5143, 0.25, 0.7379], ["Sb", "2e", 0.6901, 0.25, 0.3018], ["P", "2e", 0.8259, 0.25, 0.8234]], "relaxed_in": "r²SCAN+rVV10", "starting_structure": "a calculated one from the Alexandria database"}, "ground_state": {"method": "r²SCAN+rVV10", "program": "our DFT code", "energy_above_hull_meV_per_atom": 9, "magnetic_order": "none"}, "notes_on_the_results": {"notes": ["VASP then ran HSE06 on three of the defect's structures and on the perfect cell, with the atoms held. Those are the states that were stable in r²SCAN or might become so, and the hybrid hasn't tested any other charge. The valence-band top is the perfect cell's highest level, moved by r²SCAN's step from its k-point to the true top, and the gap of 1.0 eV is HSE06's by our DFT code. These values leave out spin–orbit coupling, which narrows the ground state's gap by 0.03 eV.", "As the Fermi level rises through the gap, the defect's charge goes from 0 to −1. (0/−1) lies 0.38 eV above the valence-band top and 0.61 eV below the conduction-band bottom. No positive state was found to be stable in the gap.", "Counting from the valence-band top, the study from r²SCAN+rVV10's energies, in the same gap, has (0/−1) at 0.39 eV.", "At a charge of −1, it has 1 Zn at 1.92 Å and 5 Sr at 2.61 to 2.83 Å, where P had 1 Zn at 2.25 Å and 5 Sr at 2.93 to 3.03 Å. At a charge of 0, with one unpaired electron and 72% of the atoms' spin on one C, it has 1 Zn at 1.92 Å and 5 Sr at 2.73 to 2.93 Å, where P had 1 Zn at 2.25 Å and 5 Sr at 2.93 to 3.03 Å."], "on_the_method": {"known_error": "Only two deep acceptors' levels were checked, which were 0.06 and 0.13 eV deeper than measured."}}, "run_times": {"this_property": ["Our DFT code, r²SCAN single point, 2 runs (10 atoms): 16 s (36 k-points) and 20 s (140 k-points) on 4 vCPUs (AMD EPYC).", "Our DFT code, r²SCAN single point with band energies (10 atoms, 72 k-points, bands at 134 k-points): 14 s on 16 vCPUs (AMD EPYC).", "Our DFT code, r²SCAN single point with band energies, 2 runs (10 atoms, 72 k-points): 12 s (bands at 16 k-points) and 14 s (bands at 15 k-points) on 4 vCPUs (AMD EPYC).", "Our DFT code, HSE06 single point with band energies (10 atoms, 48 k-points, bands at 1 k-point): 1.7 min on 16 vCPUs (Intel Xeon).", "Our DFT code, r²SCAN single point with band energies (10 atoms, 72 k-points, bands at 4 k-points): 16 s on 4 vCPUs (Intel Xeon).", "Our DFT code, r²SCAN DFPT Γ-point phonons, permittivity and Born charges with their ground state (10 atoms, 72 k-points, 216-point k-mesh for the density and further k-points of its own for the field's response): 2.6 min on 16 vCPUs (Intel Xeon).", "pydefect, finite-size charge corrections, 25 runs: 2 to 3 s each on 4 vCPUs, summing to 57 s.", "Its runs, timed or not, include those on the perfect crystal, and the semilocal search for the defect's structures."]}}